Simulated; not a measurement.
{"formula": "Rb4SrMn3F12", "space_group": "Im-3m", "property": "altermagnetism and spin splitting", "method": {"name": "r²SCAN+U (U = 1.7 eV on Mn)", "program": "dft", "known_error": "Its classing of a given order agreed with a second analysis for all 137 antiferromagnets in our tests, so it is as sure as the calculated order and structure."}, "notes": ["In the calculated order, spins are opposed in all of the Mn–Mn pairs at 4.36 Å and in none at 6.17 Å. The real crystal's pattern can be another.", "The remaining notes are on the crystal's structure and ground state.", "In our tests on five chlorides and bromides, the gap in r²SCAN with a U was up to 1.5 eV too narrow. We have tested no fluoride, whose gap may be several eV too narrow.", "r²SCAN+U can choose the wrong magnetic order, or give one to a crystal that really has none."], "structure": {"cell": {"a": 8.725}, "sites": [["Rb", "8c", 0.25, 0.25, 0.25], ["Sr", "2a", 0, 0, 0], ["Mn", "6b", 0, 0.5, 0.5], ["F", "12d", 0.25, 0, 0.5], ["F", "12e", 0.2661, 0, 0]], "relaxed_in": "r²SCAN+U (U = 1.7 eV on Mn)", "starting_structure": "a calculated one from the Alexandria database"}, "values": {"is_altermagnet": false, "largest_spin_moment_within_a_sphere_μB": 4.18}, "ground_state": {"method": "r²SCAN+U", "program": "dft", "energy_above_hull_meV_per_atom": 33, "magnetic_order": "antiferromagnetic"}, "notes_on_the_results": {"notes": ["It isn't an altermagnet, since a translation takes one spin's atoms to the other's, which makes the two spins' bands the same at every k-point. None of the orders that were searched is one."]}}